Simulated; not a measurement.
{"material": "amorphous SiO₂/largely crystalline HfO₂ with an oxide layer of 50% Dy and 50% Pa", "family": "dipole layers between amorphous silica and largely crystalline hafnia", "design": {"dopant": "Dy", "codopant": "Pa", "share": 50}, "added_cations_1e14_per_cm2": {"Dy": 3.63, "Pa": 3.63}, "method": "Learned potentials made this structure. NEP89 quenched the two films, and PET-MAD relaxed them, and then, with every mass set to 25 u, melted the middle of the stack at 5000 K, held it at 3200 K for 4.5 ps, cooled it to 1400 K in 9 ps and then to 100 K, and relaxed it. r²SCAN in our DFT code at 500 eV (PAW, Γ point, dipole correction) then relaxed it for up to 12 steps, towards 0.12 eV/Å. Atoms tagged 0 stayed where the potentials put them, and those tagged 2 moved as one body. The undoped stacks' and crystalline oxides' values were calculated beforehand in our DFT code, with the same PAW files. A threshold shift is the vacuum step of a blank, which is the same stack with a layer of HfO₂, less this stack's. The learned potential is poor for open 4f shells, so it melted Y in place of Dy, and only the DFT relaxation tells the two apart. There Dy is trivalent, with its 4f electrons held in the core, so their levels are left out of the gap.", "check_against_measurements": "This method missed its check: for six elements, differences between mean shifts were 0.32 V off, where 0.25 was allowed and predicting no change gives 0.44. That supports a large change's direction, and not its size. The other quantities are unchecked. Measured with Dy alone, in other stacks: about −0.25 V from a 1 nm cap, of which an unknown share reached the interface (Van Elshocht et al., Journal of Vacuum Science and Technology B 27, 209, 2009). No measured shift was compared for Pa.", "limits": "There is no silicon channel, gate metal or fixed charge, and the layer was put at the interface by hand. The potentials have no explicit long-range electrostatics. PET-MAD's energies favour large dipoles more than r²SCAN's do, so it probably exaggerates differences between layers. The slab's free faces can set its gap. The melt's height is fixed by an assumed volume for each oxide, which the added thickness mostly repeats.", "note": "This is one small glass. Its step scatters from glass to glass by 0.6 to 1.2 V, depending on the layer, so only the mean of many is a prediction. A state's shares are as our DFT code divides it among the atoms, and another division would give other shares.", "caution": "Some of these results are doubtful; see the notes after them.", "zero_of_the_shifts": "The blank only adds HfO₂ to HfO₂, which should shift nothing, yet its vacuum step lies 0.26 ± 0.05 V from that of the stack with no layer, for an unknown cause. So the zero of these shifts is unsure by about that much, and those from the blank were mostly more negative than the measured ones. This layer's mean shift is negative from the blank and positive from the stack with no layer, so the calculation doesn't show which way it moves a threshold.", "threshold_shift_of_all_cells_V": {"mean": -0.192, "standard_error": 0.068, "cells": 128, "mean_from_the_stack_with_no_layer": 0.073}, "r2SCAN": {"vacuum_step_hafnia_less_silica_eV": 0.243, "slab_gap_eV": 1.87, "highest_filled_state_shares": {"O": 0.95, "Si": 0.0, "Hf": 0.05, "Dy": 0.0, "Pa": 0.0}, "lowest_empty_state_shares": {"O": 0.09, "Si": 0.0, "Hf": 0.0, "Dy": 0.0, "Pa": 0.9}, "threshold_shift_V": -2.242, "largest_force_left_eV_per_angstrom": 0.099, "dopants": {"Dy": {"effective_coordination_number": 5.86, "oxygen_bond_angstrom": 2.288, "share_of_its_oxygens_on_Si": 0.17, "share_of_its_oxygens_on_Hf": 0.61}, "Pa": {"effective_coordination_number": 4.81, "oxygen_bond_angstrom": 2.152, "share_of_its_oxygens_on_Si": 0.29, "share_of_its_oxygens_on_Hf": 0.48}}, "Si_O_Si_bridges": 43, "oxygens_on_one_Si": 9, "O_O_bonds": 0}, "HSE06_on_that_structure": {"vacuum_step_hafnia_less_silica_eV": 0.216, "slab_gap_eV": 3.341}, "structure_from_the_learned_potentials": {"cell_angstrom": [10.5, 10.5, 29.0], "elements": "O O O O Si O O Si O O O Si O O Si O O Si O O O O O O O O O O Si O Si O Si O O Si O Si O O O O Si O Si O O Si O O Si Si Si O O Si O O O O O Si Si O Si Si O Si Si Si O O O O O O O O O O O Hf Hf O Hf Hf O O O O O O O O O O O O O Hf O Hf O Hf O O O Hf O O O O Hf O O O O O Hf O Hf O Hf Hf Hf Hf Hf Hf Hf Hf O O O Hf Hf O O Hf O O O Hf O Hf O Dy O O Pa O O Pa O O Dy Dy Pa O O O O O O O Dy O O Pa", "tags": "101111010100111100110011010010011000100010010101010101110000000101001001112111112221212111222121222222121211122211112212112111112122122222221112111111111111111111111111", "positions_angstrom": [[0.98, 2.048, 9.61], [8.316, 8.392, 5.197], [4.804, 2.462, 9.065], [1.968, 1.02, 12.077], [1.72, 2.319, 11.217], [9.555, 5.539, 12.33], [6.318, 6.711, 5.019], [5.471, 5.262, 12.234], [1.421, 1.264, 5.273], [6.737, 0.894, 9.73], [6.534, 1.057, 5.698], [5.37, 5.598, 5.71], [5.435, 8.625, 10.924], [4.254, 4.923, 9.195], [9.91, 6.725, 11.279], [0.274, 2.966, 11.649], [9.181, 1.003, 5.339], [1.27, 0.757, 8.57], [9.23, 1.008, 10.487], [7.001, 5.713, 11.938], [0.269, 9.429, 5.474], [5.67, 9.144, 5.506], [7.84, 3.469, 13.118], [3.64, 7.354, 9.157], [2.613, 5.385, 7.314], [7.904, 5.674, 14.435], [7.86, 4.992, 7.875], [8.038, 2.604, 7.056], [4.337, 3.618, 10.103], [3.978, 0.631, 5.474], [2.709, 4.539, 5.93], [9.343, 6.178, 9.821], [4.179, 7.584, 10.681], [3.137, 3.019, 6.227], [5.168, 0.045, 7.771], [8.206, 8.943, 8.098], [1.203, 10.024, 9.596], [0.126, 0.5, 5.856], [1.202, 4.577, 5.337], [2.591, 0.856, 7.643], [2.893, 3.288, 10.797], [9.595, 8.329, 7.519], [6.825, 8.054, 5.78], [4.375, 6.277, 11.57], [2.78, 1.459, 6.142], [4.232, 0.337, 10.299], [8.992, 4.563, 5.535], [8.132, 5.082, 12.971], [10.44, 6.802, 5.545], [1.46, 9.404, 13.639], [10.389, 5.257, 6.018], [4.471, 9.837, 11.56], [3.793, 6.082, 8.154], [7.513, 10.357, 12.049], [9.218, 3.55, 9.531], [7.856, 0.049, 10.534], [3.939, 5.173, 5.042], [8.042, 10.459, 7.532], [7.034, 8.044, 7.409], [0.086, 0.824, 7.469], [4.993, 6.322, 7.111], [9.786, 8.22, 5.904], [7.77, 4.099, 6.525], [8.183, 9.178, 9.683], [9.235, 4.966, 8.744], [5.236, 0.9, 9.163], [6.305, 4.276, 5.867], [5.329, 0.082, 6.148], [9.93, 2.428, 10.366], [7.97, 1.132, 6.42], [10.423, 5.112, 7.652], [3.172, 8.698, 11.414], [6.006, 4.355, 16.269], [7.615, 6.347, 16.936], [5.69, 6.921, 23.927], [9.893, 8.61, 18.159], [6.432, 3.335, 18.799], [5.325, 10.017, 18.104], [4.467, 3.351, 20.432], [1.529, 0.225, 16.518], [8.452, 1.67, 22.165], [1.732, 8.667, 23.553], [4.319, 10.418, 22.454], [4.999, 7.502, 16.739], [9.566, 3.42, 22.454], [3.185, 6.837, 17.628], [5.731, 5.164, 21.971], [7.231, 5.668, 19.363], [5.297, 5.143, 13.831], [4.685, 6.907, 20.294], [8.132, 6.916, 23.979], [2.88, 10.418, 23.978], [3.204, 5.168, 22.166], [4.002, 1.83, 18.081], [0.439, 6.92, 23.925], [3.311, 8.607, 18.808], [5.69, 3.417, 23.929], [0.482, 8.666, 21.968], [2.88, 3.417, 23.981], [1.732, 5.167, 23.553], [8.131, 10.417, 23.977], [6.984, 8.666, 23.555], [9.528, 8.063, 14.792], [1.733, 1.665, 23.553], [4.158, 5.076, 18.273], [0.481, 5.168, 21.967], [9.826, 10.408, 20.306], [8.568, 7.045, 18.655], [6.466, 8.235, 14.68], [3.203, 1.669, 22.165], [8.454, 8.667, 22.164], [8.452, 5.169, 22.163], [7.67, 4.339, 17.587], [1.41, 3.338, 18.732], [9.556, 5.138, 18.184], [7.315, 8.507, 19.325], [8.131, 3.419, 23.981], [5.73, 1.66, 21.971], [5.329, 8.764, 19.767], [0.48, 1.659, 21.969], [3.212, 10.43, 17.838], [6.606, 0.677, 14.919], [6.983, 1.666, 23.555], [5.442, 5.027, 19.846], [0.413, 1.676, 19.739], [0.421, 4.977, 19.639], [8.461, 10.263, 18.65], [5.85, 9.488, 16.2], [4.318, 3.419, 22.457], [5.457, 1.7, 19.696], [2.88, 6.917, 23.979], [5.731, 8.665, 21.971], [3.982, 10.224, 15.913], [9.569, 10.418, 22.452], [6.983, 5.167, 23.555], [3.203, 8.668, 22.164], [0.44, 3.42, 23.923], [4.318, 6.92, 22.454], [5.69, 10.419, 23.927], [0.439, 10.418, 23.925], [7.182, 0.827, 19.639], [6.276, 6.342, 15.399], [1.777, 0.25, 19.272], [9.569, 6.918, 22.452], [4.466, 10.483, 20.394], [10.289, 1.974, 16.115], [4.487, 10.481, 12.979], [9.824, 6.837, 20.273], [0.313, 9.09, 15.813], [9.743, 1.325, 18.109], [7.77, 9.78, 16.817], [6.484, 2.762, 14.729], [1.0, 7.103, 11.14], [2.684, 5.34, 16.234], [8.069, 9.556, 13.931], [2.953, 0.793, 14.368], [0.964, 9.23, 11.671], [8.281, 3.01, 16.161], [4.429, 2.472, 15.001], [5.265, 3.843, 11.413], [1.746, 6.444, 19.094], [9.746, 0.315, 14.858], [1.86, 7.939, 16.585], [1.834, 2.631, 15.585], [1.008, 8.584, 19.761], [9.458, 8.214, 11.852], [9.859, 3.361, 20.383], [3.247, 3.554, 16.881]]}, "structure_after_r2SCAN": {"cell_angstrom": [10.5, 10.5, 29.0], "elements": "O O O O Si O O Si O O O Si O O Si O O Si O O O O O O O O O O Si O Si O Si O O Si O Si O O O O Si O Si O O Si O O Si Si Si O O Si O O O O O Si Si O Si Si O Si Si Si O O O O O O O O O O O Hf Hf O Hf Hf O O O O O O O O O O O O O Hf O Hf O Hf O O O Hf O O O O Hf O O O O O Hf O Hf O Hf Hf Hf Hf Hf Hf Hf Hf O O O Hf Hf O O Hf O O O Hf O Hf O Dy O O Pa O O Pa O O Dy Dy Pa O O O O O O O Dy O O Pa", "tags": "101111010100111100110011010010011000100010010101010101110000000101001001112111112221212111222121222222121211122211112212112111112122122222221112111111111111111111111111", "positions_angstrom": [[1.018, 2.031, 9.618], [8.316, 8.392, 5.197], [4.845, 2.47, 8.934], [2.016, 0.823, 12.01], [1.792, 2.178, 11.213], [9.768, 5.322, 12.109], [6.318, 6.711, 5.019], [5.686, 5.166, 12.044], [1.421, 1.264, 5.273], [6.68, 0.839, 9.831], [6.534, 1.057, 5.698], [5.37, 5.598, 5.71], [5.547, 8.722, 10.678], [4.158, 4.899, 9.19], [9.994, 6.627, 11.188], [0.369, 2.823, 11.713], [9.181, 1.003, 5.339], [1.27, 0.757, 8.57], [9.239, 1.024, 10.348], [7.24, 5.512, 11.75], [0.269, 9.429, 5.474], [5.67, 9.144, 5.506], [8.083, 3.104, 12.635], [3.686, 7.378, 9.107], [2.613, 5.385, 7.314], [8.161, 5.153, 14.205], [7.86, 4.992, 7.875], [8.038, 2.604, 7.056], [4.354, 3.564, 10.025], [3.978, 0.631, 5.474], [2.709, 4.539, 5.93], [9.328, 6.234, 9.738], [4.351, 7.601, 10.576], [3.137, 3.019, 6.227], [5.168, 0.045, 7.771], [8.206, 8.943, 8.098], [1.222, 9.993, 9.564], [0.126, 0.5, 5.856], [1.202, 4.577, 5.337], [2.591, 0.856, 7.643], [2.992, 3.13, 10.826], [9.595, 8.329, 7.519], [6.825, 8.054, 5.78], [4.692, 6.309, 11.421], [2.78, 1.459, 6.142], [4.123, 0.358, 10.149], [8.992, 4.563, 5.535], [8.36, 4.713, 12.697], [10.44, 6.802, 5.545], [1.734, 9.029, 13.469], [10.389, 5.257, 6.018], [4.552, 9.871, 11.365], [3.793, 6.082, 8.154], [7.735, 10.338, 12.083], [9.308, 3.59, 9.582], [7.906, 0.046, 10.545], [3.939, 5.173, 5.042], [8.042, 10.459, 7.532], [7.034, 8.044, 7.409], [0.086, 0.824, 7.469], [4.993, 6.322, 7.111], [9.786, 8.22, 5.904], [7.77, 4.099, 6.525], [8.21, 9.177, 9.679], [9.235, 4.966, 8.744], [5.241, 0.916, 9.126], [6.305, 4.276, 5.867], [5.329, 0.082, 6.148], [9.948, 2.432, 10.432], [7.97, 1.132, 6.42], [10.423, 5.112, 7.652], [3.321, 8.665, 11.352], [6.349, 3.774, 15.848], [7.866, 5.729, 16.674], [5.973, 6.158, 23.57], [10.177, 7.902, 17.792], [6.653, 2.619, 18.353], [5.544, 9.374, 17.783], [4.74, 2.602, 20.051], [1.759, -0.245, 16.146], [8.735, 0.906, 21.807], [2.015, 7.903, 23.196], [4.602, 9.654, 22.096], [5.271, 6.922, 16.491], [9.849, 2.656, 22.096], [3.498, 6.192, 17.418], [6.014, 4.401, 21.614], [7.561, 4.905, 19.038], [5.434, 4.948, 13.602], [5.014, 6.147, 19.931], [8.415, 6.152, 23.622], [3.163, 9.654, 23.62], [3.486, 4.405, 21.808], [4.123, 1.085, 17.715], [0.722, 6.156, 23.568], [3.637, 7.891, 18.659], [5.973, 2.654, 23.571], [0.765, 7.902, 21.611], [3.163, 2.654, 23.624], [2.015, 4.404, 23.196], [8.414, 9.653, 23.62], [7.267, 7.903, 23.197], [9.876, 7.538, 14.554], [2.015, 0.902, 23.196], [4.497, 4.426, 17.932], [0.763, 4.405, 21.61], [10.085, 9.674, 19.94], [8.842, 6.359, 18.33], [6.716, 7.72, 14.384], [3.486, 0.905, 21.807], [8.737, 7.903, 21.807], [8.735, 4.405, 21.806], [7.921, 3.698, 17.232], [1.682, 2.637, 18.308], [9.843, 4.415, 17.79], [7.594, 7.817, 18.947], [8.414, 2.656, 23.623], [6.013, 0.896, 21.614], [5.61, 8.041, 19.454], [0.763, 0.895, 21.612], [3.403, 9.587, 17.45], [6.83, 0.179, 14.737], [7.266, 0.902, 23.198], [5.764, 4.273, 19.52], [0.676, 0.907, 19.403], [0.66, 4.264, 19.294], [8.712, 9.573, 18.313], [6.111, 8.973, 15.884], [4.6, 2.655, 22.1], [5.656, 0.949, 19.26], [3.163, 6.154, 23.621], [6.014, 7.902, 21.613], [4.242, 9.619, 15.527], [9.852, 9.655, 22.095], [7.266, 4.404, 23.198], [3.486, 7.904, 21.806], [0.723, 2.656, 23.566], [4.601, 6.156, 22.097], [5.973, 9.655, 23.569], [0.722, 9.654, 23.568], [7.43, 0.151, 19.235], [6.517, 5.842, 15.155], [2.011, -0.518, 18.896], [9.852, 6.155, 22.094], [4.761, 9.76, 20.065], [10.547, 1.452, 15.836], [4.751, 10.572, 12.73], [10.114, 6.088, 19.915], [0.586, 8.563, 15.624], [10.015, 0.608, 17.754], [8.087, 9.16, 16.432], [6.738, 2.203, 14.387], [1.066, 7.059, 10.967], [2.812, 4.773, 16.107], [8.364, 9.054, 13.724], [3.158, 0.441, 14.234], [1.083, 9.109, 11.602], [8.501, 2.37, 15.751], [4.71, 1.997, 14.861], [5.399, 3.786, 11.214], [2.024, 5.726, 18.802], [10.028, -0.21, 14.557], [2.33, 7.723, 16.577], [2.052, 2.163, 15.255], [1.29, 7.844, 19.434], [9.543, 8.075, 11.84], [10.163, 2.615, 20.002], [3.418, 2.933, 16.711]]}, "notes_on_the_results": {"known_limit": "Where our DFT code holds a lanthanide's 4f shell in the core, it uses pslibrary's PAW files with an added f projector. That projector was set by agreement with VASP, so a repeat in VASP isn't wholly independent. "}, "run_times": ["melt and quench of 2 cells with the learned potential PET-MAD, 64 runs (168 atoms): 2,068 to 5,717 s each on 4 vCPUs (AMD EPYC, Intel Xeon).", "r²SCAN relaxation in our DFT code, 128 runs (168 atoms): 324 to 1,745 s each on 16 vCPUs (AMD EPYC, Intel Xeon).", "HSE06 single point in our DFT code, 4 runs (168 atoms): 558 to 1,203 s each on 16 vCPUs (AMD EPYC, Intel Xeon)."]}